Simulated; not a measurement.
{"formula": "Sr3Zn", "space_group": "Pnma", "property": "relaxed structure and formation energy", "method": {"name": "r²SCAN", "program": "dft", "known_error": "On alloys and other crystals with few anions or none in our tests, it missed measured formation enthalpies by 0.05 eV per atom and volumes by 1.5% on average. Its competing phases and elements may have used any of our builds. Put on one zero, their energies agreed within 0.13 meV per atom in nine of ten, but about one magnetic run in fifty ended in another state."}, "notes": ["A learned potential took the relaxation's first steps, and DFT finished it. No distortion of lower symmetry was looked for, except any that an order of spins or orbitals brings, so the crystal may be unstable against one.", "The hull is built from a list of measured and predicted phases of these elements, in the same method. Most of those were relaxed by a learned potential and then loosely by DFT, which in a few left the potential's cell as it was.", "The states at the Fermi level are averaged over about 0.1 eV.", "A label such as Sr1 counts that element's sites, in the structure's order.", "The formation energy is relative to fcc Sr (ferromagnetic in r²SCAN, unlike the real metal; the moments lower that metal by about 8 meV per Sr atom) and hcp Zn.", "r²SCAN can give a metal moments that are too large, or that the real one lacks, and can choose the wrong order."], "caution": "Some of these results are doubtful; see the notes after them.", "values": {"formation_energy_eV_per_atom": -0.089, "energy_above_hull_meV_per_atom": 11, "cohesive_energy_eV_per_atom": 1.8, "band_gap_eV": 0.0, "states_at_fermi_level_per_eV_per_atom": 0.81, "unenhanced_sommerfeld_coefficient_mJ_per_K2_per_mol_of_atoms": 1.92, "density_g_per_cm3": 3.13, "volume_Å3_per_atom": 43.5, "magnetic_order": "ferromagnetic", "kind_of_order_is_decided_in_this_method": true, "net_moment_μB_per_formula_unit": 0.18, "dimensions_of_bonding": 3, "is_polar": false, "nearest_neighbours_Å": {"Sr–Zn": 3.25}, "neighbours": {"Sr1": "2 Zn at 3.25 and 3.29 Å (141° apart) and 8 Sr (2 at 4.19, 4 at 4.27 and 2 at 4.35 Å)", "Sr2": "3 Zn (1 at 3.31, 1 at 3.39 and 1 at 3.90 Å, the nearest two 100° apart) and 11 Sr at 4.04 to 4.51 Å", "Zn": "8 Sr (6 at 3.25 to 3.39 and 2 at 3.90 Å)"}, "lowest_mixture_of_other_formulas": [{"formula": "SrZn", "space_group": "Pnma", "share_of_atoms": 0.5, "formation_energy_eV_per_atom": -0.201, "structure_is_from": "the Materials Project"}, {"formula": "Sr", "share_of_atoms": 0.5}], "energy_above_that_mixture_meV_per_atom": 11}, "structure": {"cell": {"a": 8.444, "b": 11.065, "c": 7.449}, "sites": [["Sr", "4c", 0.0383, 0.25, 0.1472], ["Sr", "8d", 0.1754, 0.0676, 0.666], ["Zn", "4c", 0.3813, 0.25, 0.9481]], "relaxed_in": "r²SCAN", "before_relaxation": {"source": "a calculated one from the Alexandria database", "space_group": "Pnma", "cell": {"a": 8.463, "b": 11.042, "c": 7.429}, "sites": [["Sr", "4c", 0.0359, 0.25, 0.1463], ["Sr", "8d", 0.1777, 0.0655, 0.6623], ["Zn", "4c", 0.3789, 0.25, 0.9439]]}}, "notes_on_the_results": {"notes": ["Another structure of this formula, one built by analogy with a form of Ca₃Zn, in space group Cmcm, lies 1 meV per atom above the crystal, which counts as a tie, and has nearly the same volume.", "The relaxed crystal is itself among the listed phases, one built by analogy with a form of Sr₃Hg.", "In its magnetic order, a distortion shifts atoms by up to 0.05 Å, which is averaged out in the structure that is given."]}, "run_times": {"relaxation_and_ground_state": ["The learned potential PET-MAD, first guess at the structure, which DFT may not use (16 atoms): 15 s on 4 vCPUs (AMD EPYC).", "r²SCAN single point, 2 runs (16 atoms): 24 s (54 k-points, light settings) and 42 s (18 k-points, spin-polarised) on 4 vCPUs.", "r²SCAN single point, 15 runs (spin-polarised, light settings): from 27 s (16 atoms, 64 k-points) to 2.6 min (32 atoms, 24 k-points) on 16 vCPUs (Intel Xeon), summing to 20 min.", "r²SCAN relaxation, 6 runs (spin-polarised): from 54 s (16 atoms, 144 k-points, 2 steps) to 6.0 min (32 atoms, 105 k-points, 4 steps) on 16 vCPUs, summing to 20 min.", "r²SCAN single point with band energies (32 atoms, 105 k-points, bands at 88 k-points, spin-polarised): 17 min on 16 vCPUs (Intel Xeon).", "Together these used 15 vCPU-hours."]}}